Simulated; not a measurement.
{"material": "amorphous Hf₆₅Al₃₅ oxide", "nominal_atomic_percent": {"Al": 12.39, "Hf": 23.01, "O": 64.6}, "how_its_cells_were_made": "The learned potential PET-MAD-S 1.6 cooled 6 melts of about 98 atoms (starting temperature 3900 to 4500 K) at 86 to 99 K/ps, with its pressure corrected to DFT's, to 45% of their starting temperature, and then to 300 K in a few ps. VASP, in r²SCAN+rVV10 without spin, then relaxed each glass's atoms and volume at 0 K. Springs kept the hot anions from pairing. So fast a quench leaves more disorder than a real glass has, and the composition may really crystallise or unmix.", "cell": "Number 1 of 6. One cell's values scatter about the glass's.", "atoms_in_the_cell": {"Al": 12, "Hf": 23, "O": 64}, "structure": {"method": "A learned potential's quench, last relaxed in r²SCAN+rVV10 by our DFT code.", "cubic_cell_side_angstrom": 10.582, "positions_angstrom": {"Al": [[3.25, 8.63, 8.55], [7.56, 8.52, 5.71], [3.63, 3.19, 0.35], [7.25, 7.54, 2.71], [1.37, 3.9, 6.77], [1.24, 2.44, 1.9], [1.92, 6.43, 8.95], [8.9, 4.51, 2.24], [1.63, 6.3, 6.01], [0.34, 4.46, 0.35], [9.52, 2.84, 7.27], [1.08, 4.61, 3.48]], "Hf": [[10.35, 8.57, 7.32], [2.44, 7.64, 2.26], [7.99, 3.24, 9.75], [10.21, 7.5, 0.49], [5.33, 0.2, 6.55], [7.84, 8.88, 9.07], [2.37, 10.4, 0.44], [4.89, 6.43, 5.57], [10.02, 0.83, 9.74], [5.43, 0.44, 9.9], [2.71, 9.34, 5.36], [2.24, 1.02, 7.45], [4.58, 5.51, 2.61], [3.64, 2.78, 4.8], [10.06, 8.22, 3.83], [5.07, 6.03, 9.92], [5.06, 10.41, 2.91], [8.09, 10.26, 1.54], [4.97, 3.25, 7.91], [8.68, 0.54, 4.73], [6.48, 2.64, 2.37], [7.24, 5.94, 7.72], [8.61, 4.42, 5.21]], "O": [[1.45, 0.32, 9.22], [1.19, 9.99, 6.56], [8.13, 4.09, 7.63], [9.5, 5.56, 0.91], [1.8, 4.75, 5.15], [4.59, 9.87, 4.77], [9.4, 9.39, 5.57], [7.12, 5.62, 5.7], [6.81, 9.59, 0.02], [2.39, 5.59, 2.7], [0.85, 0.94, 1.16], [8.1, 7.64, 4.26], [8.66, 8.02, 1.78], [1.57, 8.51, 0.6], [1.62, 8.8, 3.82], [3.68, 9.64, 7.22], [7.57, 1.08, 3.17], [6.5, 6.04, 2.34], [1.51, 8.08, 8.37], [9.57, 10.1, 3.14], [4.08, 6.66, 0.97], [8.26, 7.78, 7.16], [3.7, 1.43, 0.3], [10.09, 3.3, 9.89], [4.16, 1.29, 8.22], [9.52, 9.6, 0.11], [8.5, 1.32, 0.38], [4.04, 4.19, 9.54], [4.83, 3.74, 1.55], [3.06, 7.31, 6.0], [3.05, 3.17, 6.85], [5.44, 2.22, 6.17], [1.66, 5.45, 7.58], [7.07, 10.28, 5.54], [3.91, 9.59, 9.85], [7.72, 3.62, 1.14], [9.4, 10.03, 8.26], [5.24, 5.3, 7.39], [6.37, 10.2, 8.18], [4.86, 1.81, 3.52], [8.95, 2.3, 5.62], [6.17, 2.3, 9.31], [6.01, 0.91, 1.31], [10.56, 3.65, 2.11], [6.42, 7.34, 9.08], [5.93, 7.94, 6.13], [7.76, 3.75, 3.54], [4.28, 7.2, 3.7], [1.09, 5.97, 10.36], [6.53, 9.15, 2.65], [8.78, 1.79, 8.44], [3.47, 9.65, 2.07], [2.92, 0.95, 5.5], [0.26, 7.31, 5.67], [10.24, 4.32, 6.44], [4.63, 4.57, 4.47], [0.46, 7.19, 2.41], [1.94, 3.49, 0.65], [0.71, 2.33, 7.4], [9.88, 5.2, 3.81], [3.62, 6.95, 8.89], [2.03, 2.87, 3.44], [9.46, 7.46, 9.17], [6.75, 4.91, 9.53]]}}, "density": {"method": "The volume that VASP's r²SCAN+rVV10 gave after the learned potential's quench.", "known_error": "It was 4% from the measured density (root mean square) in 45 oxide glasses and dense films.", "g_per_cm3": 7.64}, "thermal_conductivity": {"method": "Calculated by the harmonic theory of Allen and Feldman, in r²SCAN+rVV10 without spin, by our plane-wave PAW DFT code. That relaxed the cell's atoms again at its volume, to 0.003 eV/Å, and found its force constants by perturbation theory, at 500 eV and Γ. They were interpolated to 4×4×4 wavevectors, with the long-ranged forces of the Born charges. A mode's diffusivity sums its couplings to the others by the heat flux, and we gave that sum's delta function a Gaussian's standard deviation of 1.3 meV, which is four spacings of the lower half of the modes. The modes have Bose–Einstein statistics, and the structure is frozen at every temperature. Anharmonicity, the long free paths of sound waves, any electrons' heat and a film's interfaces are left out.", "known_error": "It usually reads low, and it failed its check on films. For about 55 bulk oxide glasses at room temperature, it gave a median 0.8 of the measured value, and 0.65 to 1.1 for eight in ten. About a quarter of those were measured as diffusivities, which we multiplied by our own heat capacities. For 19 oxide and nitride films the median was 0.8 too, but that range was 0.5 to 1.6, and it predicted the changes between one laboratory's films no better than assuming none. In–Zn and In–Ga–Zn oxides read 0.45 to 0.75, and no oxide of Hf or Zr could be checked. Other temperatures are nearly unchecked, and the cold values can be much lower still, as Si₃N₄'s was at 100 K.", "at_300_k_w_per_m_k": 0.888, "along_x_y_and_z_at_300_k_w_per_m_k": [0.898, 0.864, 0.901], "by_temperature_w_per_m_k": {"100 K": 0.396, "150 K": 0.57, "200 K": 0.708, "250 K": 0.811, "300 K": 0.888, "400 K": 0.986, "500 K": 1.04, "600 K": 1.08}}, "dielectric_response": {"method": "Perturbation theory in r²SCAN+rVV10 by our DFT code, on a shifted 2×2×2 mesh, with the ions' part from the harmonic modes at Γ. One soft mode can dominate that part in a cell.", "known_error": "These weren't themselves checked against measurements. In 356 oxide cells both constants were a median 2% above those of a method in VASP, whose static constant erred by about 25% against measured oxides. That one was 1.6 to 1.8 times too high for five of nine films with much La or Zr, and only 0.4 to 0.6 of the four highest measured constants, those of Nb₂O₅, SrTa₂O₆, LaLuO₃ and a bismuth borate.", "electronic_dielectric_constant": 3.89, "static_dielectric_constant": 16.5, "mean_born_charges_e": {"Al": 2.95, "Hf": 4.88, "O": -2.31}}, "run_times": ["r²SCAN+rVV10 relaxation, perturbation theory with a field and Allen–Feldman sums in our DFT code (99 atoms): 713 s on 16 vCPUs (AMD EPYC)."]}